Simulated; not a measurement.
{"formula": "ZnSe", "space_group": "P6_3mc", "property": "relaxed structure and formation energy", "method": {"name": "r²SCAN", "program": "dft", "known_error": "On compounds other than oxides and halides in our tests, it missed measured formation enthalpies by 0.06 eV per atom and volumes by 1.6% on average. Its competing phases and elements may have used any of our builds. Put on one zero, their energies agreed within 0.13 meV per atom in nine of ten, but about one magnetic run in fifty ended in another state."}, "notes": ["A learned potential took the relaxation's first steps, and DFT finished it. No distortion of lower symmetry was looked for, except any that an order of spins or orbitals brings, so the crystal may be unstable against one.", "The hull is built from a list of measured and predicted phases of these elements, in the same method. Most of those were relaxed by a learned potential and then loosely by DFT, which in a few left the potential's cell as it was.", "A label such as Zn1 counts that element's sites, in the structure's order.", "A crystal with this formula and space group has been made, but this one began from another, predicted structure, and needn't have the same arrangement of atoms.", "The formation energy is relative to hcp Zn and trigonal Se.", "The gap in r²SCAN is typically 20 to 30% too narrow, by our tests."], "values": {"formation_energy_eV_per_atom": -0.85, "energy_above_hull_meV_per_atom": 0, "cohesive_energy_eV_per_atom": 2.85, "band_gap_eV": 1.88, "gap_is_direct": true, "least_direct_gap_eV": 1.88, "density_g_per_cm3": 5.27, "volume_Å3_per_atom": 22.74, "magnetic_order": "none", "dimensions_of_bonding": 3, "is_polar": true, "nearest_neighbours_Å": {"Zn–Se": 2.45}, "neighbours": {"Zn1, Zn2, Zn3 and Zn4": "4 Se at 2.45 to 2.46 Å [ZnSe₄ tetrahedron]", "Se1, Se2, Se3 and Se4": "4 Zn at 2.45 to 2.46 Å"}, "lowest_mixture_of_other_formulas": [{"formula": "ZnSe2", "space_group": "Pa-3", "share_of_atoms": 0.75, "formation_energy_eV_per_atom": -0.432, "structure_is_from": "the Materials Project"}, {"formula": "Zn", "share_of_atoms": 0.25}], "energy_above_that_mixture_meV_per_atom": -526}, "measured": ["Measured on ZnSe (F-43m): band gap 2.7 eV (p-type).", "Measured on ZnSe (sphalerite, F-43m): band gap 2.58 eV (at Γ).", "Measured on ZnSe (cubic, F-43m): band gap 2.6 eV.", "Measured on ZnSe (F-43m): band gap 2.58 eV (298 K).", "Measured on ZnSe (F-43m): band gap 2.8 eV (bulk).", "Measured on ZnSe (zincblende, F-43m): band gap 2.7 eV (298 K).", "Measured on ZnSe (F-43m): cohesive energy 2.58 eV per atom (bulk 3D crystal).", "Measured on ZnSe (F-43m): cohesive energy 119.2 kcal/mol, or 2.585 eV per atom (atomization energy per formula unit).", "Measured on ZnSe (F-43m): cohesive energy 2.58 eV per atom (heats of formation).", "Measured on ZnSe (cubic, F-43m): density 5.264 g/cm³ (single crystal, 300 K).", "Measured on ZnSe (cubic, F-43m): density 5.26 g/cm³.", "Measured on ZnSe (F-43m): density 5.27 g/cm³ (Irtran 4).", "Measured on ZnSe (F-43m): formation enthalpy -163 kJ/mol (298 K).", "Measured on ZnSe (F-43m): formation enthalpy -163 kJ/mol.", "Measured on ZnSe (cubic, F-43m): formation enthalpy -0.871 eV/atom.", "Measured on ZnSe (F-43m): volume 22.55 Å³/atom (diffraction).", "Measured on ZnSe (F-43m): volume 22.76 Å³/atom (diffraction)."], "structure": {"cell": {"a": 4.005, "c": 26.191}, "sites": [["Zn", "2a", 0, 0, 0], ["Zn", "2b", "1/3", "2/3", 0.1249], ["Zn", "2b", "1/3", "2/3", 0.3752], ["Zn", "2b", "1/3", "2/3", 0.75], ["Se", "2a", 0, 0, 0.0937], ["Se", "2b", "1/3", "2/3", 0.2185], ["Se", "2b", "1/3", "2/3", 0.4688], ["Se", "2b", "1/3", "2/3", 0.8439]], "relaxed_in": "r²SCAN", "before_relaxation": {"source": "a guess, made by putting other elements into another crystal's structure, and relaxing or resizing it with learned potentials", "space_group": "P6_3mc", "cell": {"a": 4.006, "c": 26.195}, "sites": [["Zn", "2a", 0, 0, 0], ["Zn", "2b", "1/3", "2/3", 0.125], ["Zn", "2b", "1/3", "2/3", 0.3752], ["Zn", "2b", "1/3", "2/3", 0.7502], ["Se", "2a", 0, 0, 0.0936], ["Se", "2b", "1/3", "2/3", 0.2187], ["Se", "2b", "1/3", "2/3", 0.4688], ["Se", "2b", "1/3", "2/3", 0.844]]}}, "notes_on_the_results": {"notes": ["Through its 4 Se, each Zn shares corners with 12 Zn (Zn–Se–Zn 109 to 110°).", "Another structure of this formula, a measured one (COD 9008857) in space group F-43m, lies 1 meV per atom below the crystal, which counts as a tie, and has nearly the same volume.", "The relaxed crystal is itself among the listed phases.", "No moments survive from a start with parallel spins.", "The band gap is direct, at Γ."]}, "run_times": {"relaxation_and_ground_state": ["The learned potential PET-MAD, first guess at the structure, which DFT may not use (16 atoms): 14 s on 4 vCPUs (Intel Xeon).", "r²SCAN single point, 2 runs (16 atoms): 31 s (36 k-points, spin-polarised) and 38 s (162 k-points) on 4 vCPUs (AMD EPYC).", "r²SCAN relaxation (16 atoms, 36 k-points, 3 steps): 22 s on 4 vCPUs (AMD EPYC).", "r²SCAN single point with band energies, 2 runs (16 atoms, 36 k-points): 15 s (bands at 3 k-points) and 35 s (bands at 32 k-points) on 4 vCPUs (AMD EPYC).", "Together these used 10 vCPU-minutes."]}}